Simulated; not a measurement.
{"formula": "Ir4CuAl5", "space_group": "P4/mmm", "property": "Mössbauer parameters", "of": {"nucleus": "193Ir"}, "method": {"name": "r²SCAN", "program": "dft", "known_error": "These runs use's own PAW data, which differ from the ground state's."}, "notes": ["Spin–orbit coupling is left out, which can move the gradients at and beside Ir. In our tests it moved some heavy elements' by next to nothing, and Bi's in Bi₂Se₃ by over half."], "structure": {"cell": {"a": 2.975, "c": 15.039}, "sites": [["Ir", "2g", 0, 0, 0.1974], ["Ir", "2g", 0, 0, 0.3997], ["Cu", "1a", 0, 0, 0], ["Al", "1d", 0.5, 0.5, 0.5], ["Al", "2h", 0.5, 0.5, 0.097], ["Al", "2h", 0.5, 0.5, 0.2983]], "relaxed_in": "r²SCAN", "starting_structure": "a calculated one from the Alexandria database"}, "values": {"sites": {"Ir1": {"isomer_shift_mm_per_s": -0.42, "quadrupole_splitting_mm_per_s": 0.55, "Vzz_1e21_V_per_m2": 3.54, "asymmetry": 0, "Vzz_axis": "along c"}, "Ir2": {"isomer_shift_mm_per_s": -0.48, "quadrupole_splitting_mm_per_s": 0.6, "Vzz_1e21_V_per_m2": 3.88, "asymmetry": 0, "Vzz_axis": "along c"}}, "mean_isomer_shift_mm_per_s": -0.45}, "ground_state": {"method": "r²SCAN", "program": "dft", "energy_above_hull_meV_per_atom": 29, "magnetic_order": "none"}, "notes_on_the_results": {"notes": ["The parameters are for atoms at rest. Velocities are for the γ ray of 73 keV. The splitting has the sign of eQVzz, for the ground level's tabulated quadrupole moment Q of +751 mb (Stone, IAEA, INDC(NDS)-0833, 2021). A site's number counts its element's sites in the structure's order.", "By Löwdin's projections in the DFT code, Ir1's d orbitals hold 8.22 electrons, and dxy + dx²−y² − (dxz + dyz)/2 − dz² is −0.06, with z along the axis of Vzz; Ir2's d orbitals hold 8.20 electrons, and dxy + dx²−y² − (dxz + dyz)/2 − dz² is −0.02, with z along the axis of Vzz. These counts move charge from anions to cations, so they compare only between sites with like neighbours, and to about 0.03 electron. A positive imbalance makes Vzz more positive, but uneven p orbitals, which aren't counted, often outweigh it.", "The isomer shift is against Ir metal, from the density at the nucleus by a straight line that is fitted to the measured shifts of 7 sites. So few sites make the known error itself unsure, and five of them are complex ions, which we calculated in salts of our own choice."]}, "run_times": {"this_property": ["r²SCAN single point with electric field gradients (10 atoms, 3,136 k-points): 90 s on 4 vCPUs (Intel Xeon).", "r²SCAN single point with electric field gradients on a coarser k-mesh as a check (10 atoms, 1,350 k-points): 45 s on 4 vCPUs (Intel Xeon).", "r²SCAN single point (10 atoms, 676 k-points): 34 s on 4 vCPUs (AMD EPYC).", "Together these used 11 vCPU-minutes."]}}